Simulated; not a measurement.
{"formula": "Cs3SiF7", "space_group": "P4/mbm", "property": "Seebeck coefficient against doping and temperature", "of": {"carriers": "electrons"}, "method": {"name": "Boltzmann equation at a constant relaxation time, on HSE06's bands with spin–orbit coupling, as our own script fitted them to its levels and r²SCAN's", "program": "The DFT code and BoltzTraP2 26.3.1", "known_error": "In our only tests with gaps over 1 eV in r²SCAN, on three oxides and TiCoSb, whose gaps reach 2.2 eV, it fell short of all 14 measured coefficients, typically by a third. Our checks add no k-points between the lines that a note describes, so a value can occasionally be off by several times what they show, above all where many bands cross near an edge, as in a supercell."}, "notes": ["Each mass is that of one parabolic band with as many electrons and the same conductivity or Seebeck coefficient.", "The values without an axis are for grains of all orientations side by side.", "While one sign of carrier conducts, the coefficient depends on how the relaxation time changes with energy, and not on its length. The second set of values has scattering in proportion to the density of states, which in doped crystals missed measurements by more, nearly always falling short, and sometimes had the wrong sign.", "The highest power factor is sought among the dopings of 10¹⁷ to 10²¹ per cm³ that give the coefficient the carriers' own sign, and leave the Fermi level within 0.5 eV of the gap.", "Doping only moves the Fermi level in the static crystal's bands, which is crude at 10²¹ per cm³. Phonon drag and polarons are left out, and whether the crystal can be so doped or so heated isn't calculated.", "The remaining notes are on the crystal's structure and ground state.", "The gap of a halide in r²SCAN is typically 25 to 35% too narrow, by our tests."], "caution": "Some of these results are doubtful; see the notes after them.", "structure": {"cell": {"a": 8.256, "c": 6.175}, "sites": [["Cs", "2a", 0, 0, 0], ["Cs", "4h", 0.1935, 0.6935, 0.5], ["Si", "2d", 0, 0.5, 0], ["F", "2b", 0, 0, 0.5], ["F", "4g", 0.1452, 0.6452, 0], ["F", "8k", 0.3973, 0.8973, 0.1953]], "relaxed_in": "r²SCAN", "starting_structure": "a measured one from the Crystallography Open Database"}, "values": {"net_doping_per_cm3": [1e+18, 1e+19, 1e+20, 1e+21], "seebeck_coefficient_microvolt_per_K": {"300 K": [-390, -200, -62, null], "600 K": [-480, -285, -114, null], "900 K": [-533, -337, -155, null]}, "seebeck_coefficient_with_scattering_by_density_of_states_microvolt_per_K": {"300 K": [-345, -160, -39, null], "600 K": [-433, -239, -79, null], "900 K": [-484, -288, -112, null]}, "seebeck_coefficient_by_axis_microvolt_per_K": {"a": {"300 K": [-390, -200, -62, null], "600 K": [-480, -285, -114, null], "900 K": [-534, -337, -155, null]}, "c": {"300 K": [-390, -200, -62, null], "600 K": [-480, -284, -114, null], "900 K": [-532, -336, -154, null]}}, "conductivity_over_relaxation_time_1e18_per_ohm_m_s": {"300 K": [0.062, 0.62, 5.9, null], "600 K": [0.06, 0.6, 5.8, null], "900 K": [0.059, 0.58, 5.7, null]}, "conductivity_over_relaxation_time_by_axis_1e18_per_ohm_m_s": {"a": {"300 K": [0.063, 0.63, 6.0, null], "600 K": [0.062, 0.61, 5.9, null], "900 K": [0.06, 0.6, 5.8, null]}, "c": {"300 K": [0.06, 0.59, 5.6, null], "600 K": [0.058, 0.58, 5.5, null], "900 K": [0.056, 0.56, 5.4, null]}}, "fermi_level_above_the_conduction_band_bottom_eV": {"300 K": [-0.05, 0.02, 0.17, null], "600 K": [-0.16, -0.03, 0.16, null], "900 K": [-0.29, -0.1, 0.13, null]}, "conductivity_mass_in_electron_masses": {"300 K": [0.45, 0.46, 0.48, null], "600 K": [0.47, 0.47, 0.49, null], "900 K": [0.48, 0.48, 0.5, null]}, "seebeck_mass_in_electron_masses": {"300 K": [0.45, 0.45, 0.45, null], "600 K": [0.45, 0.45, 0.46, null], "900 K": [0.45, 0.45, 0.46, null]}, "highest_power_factor_over_relaxation_time_1e10_W_per_m_K2_s": {"300 K": 2.8, "600 K": 7.7, "900 K": 14}, "doping_at_that_power_factor_per_cm3": {"300 K": 3e+19, "600 K": 7e+19, "900 K": 1e+20}, "seebeck_coefficient_at_that_power_factor_microvolt_per_K": {"300 K": -129, "600 K": -136, "900 K": -136}, "gap_of_these_bands_eV": 7.88}, "ground_state": {"method": "r²SCAN", "program": "dft", "energy_above_hull_meV_per_atom": 0, "magnetic_order": "none"}, "notes_on_the_results": {"notes": ["The bands are r²SCAN's, corrected by a fit to HSE06's own levels at 35 k-points. Near the edges the fit misses a point that is left out of it by about 1 meV, on average.", "The bands have a gap of 7.88 eV, against a gap of 6.75 eV in r²SCAN with spin–orbit coupling.", "Within 0.3 eV of their bottom, the conduction bands have minima at Γ (one valley).", "The sums count the calculated bands' states within 1.2 eV of the band edges, with BoltzTraP2's limit on the Fermi function's argument (fd._FD_XMAX) set to 60. For the second set, our script finds the mean squared velocity at each energy in bins of 0.005 meV, on up to eight randomly shifted k-meshes.", "BoltzTraP2 interpolated the bands from 457 k-points that symmetry leaves distinct, and misses further points near the edges by about 1 meV. The crystal's lattice planes lie up to 8.3 Å apart, so each k-point near a band edge was put on a line of 16 across the zone, at right angles to those planes. As a check, the sums were repeated with lines of half as many, with other random shifts. That changes the given tables of Seebeck coefficients and conductivities by 1% or less, with a coefficient's size taken as at least 86 μV/K and at most 500.", "A null Seebeck coefficient at one doping is where the Fermi level would lie over 0.5 eV beyond the gap, which wasn't calculated."]}, "run_times": {"this_property": ["r²SCAN+SOC single point with band energies, 6 runs (22 atoms, 24 k-points): from 13 s (bands at 5 k-points) to 78 s (bands at 90 k-points) on 16 vCPUs (AMD EPYC), summing to 4.0 min.", "Gaussian-process model of a hybrid's correction to the bands, 3 runs: 1 s each on 4 vCPUs (AMD EPYC), summing to 3 s.", "HSE06+SOC single point with band energies, 2 runs (22 atoms, 8 k-points, light settings): 93 s (bands at 12 k-points) and 2.2 min (bands at 18 k-points) on 32 vCPUs (AMD EPYC).", "r²SCAN+SOC single point with band energies, 3 runs (22 atoms, 24 k-points): from 98 s (bands at 90 k-points) to 2.7 min (bands at 89 k-points) on 16 vCPUs (Intel Xeon), summing to 6.6 min.", "BoltzTraP2, band interpolation and Boltzmann transport, 2 runs (22 atoms, 9 bands): 18 s (402 irreducible k-points) and 26 s (457 irreducible k-points) on 4 vCPUs (AMD EPYC).", "BoltzTraP2, band interpolation and search for valleys (22 atoms, 9 bands, 195 irreducible k-points): 3 s on 4 vCPUs (AMD EPYC).", "Together these used 4.9 vCPU-hours."]}}